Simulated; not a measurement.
{"formula": "LaB2C2", "space_group": "I4/mcm", "property": "Bader charges", "method": {"name": "r²SCAN, with Bader's analysis of the density", "program": "our DFT code", "known_error": "In our tests on over 100 crystals, our DFT code's and VASP's mean charges of an element differed by 0.01 e in the median, and by about 0.3 e at most, in perchlorates, where our DFT code's match a calculation with all the electrons."}, "notes": ["A Bader charge is not an oxidation state: in a salt it's usually smaller, and in an alloy it also counts how the atoms share the space.", "Our own script averages the atoms' charges, and gives any maximum of the density on a bond between two like atoms of a non-metal or metalloid to those atoms.", "Electrons between the atoms, as in an electride, count as an atom's unless the density has a maximum there."], "values": {"mean_charges_e": {"La": 1.69, "B": 1.71, "C": -2.55}, "mean_basin_volumes_Å3": {"La": 19.9, "B": 3.8, "C": 15.3}}, "structure": {"cell": {"a": 5.388, "c": 8.008}, "sites": [["La", "4a", 0, 0, 0.25], ["B", "8h", 0.1378, 0.6378, 0], ["C", "8h", 0.3389, 0.8389, 0]], "relaxed_in": "r²SCAN", "starting_structure": "a calculated one from the Alexandria database"}, "ground_state": {"method": "r²SCAN", "program": "our DFT code", "energy_above_hull_meV_per_atom": 0, "magnetic_order": "none"}, "run_times": {"this_property": ["Our DFT code, r²SCAN single point with Bader charges (10 atoms, 9×9×9 k-mesh): 19 s on 4 vCPUs (AMD EPYC)."]}}